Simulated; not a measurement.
{"formula": "KHo2CuSe4", "space_group": "Cmcm", "property": "electronic permittivity and Born charges", "method": {"name": "HSE06 perturbation theory, with the ions held, on the structure from r²SCAN+rVV10", "program": "our DFT code", "known_error": "In our tests of HSE06 on 19 crystals without moments, the electronic permittivity was typically 2% from the measured one, and at worst 35% too low, but no tested crystal had 4f in the core."}, "notes": ["The indices and the reflectance, at normal incidence, hold well below the gap and above the vibrations, and the polarisability is by Clausius and Mossotti's relation. A single permittivity is a mean over directions, and the single index and the reflectance follow from the mean electronic permittivity. The principal indices are listed lowest first, and the birefringence is their spread.", "Tensors have x along a and y in the plane of a and b, and a Born tensor is that of the atom at its site's listed position, with a row for each direction of the field. An element's sites are numbered in the structure's order.", "The structure's stability wasn't tested in HSE06.", "The remaining notes are on the crystal's structure and ground state.", "Ho is calculated as trivalent, with its 4f electrons held in the core, so their moment and levels are left out. Its PAW file is pslibrary's, regenerated with an added f projector that was set by agreement with VASP.", "r²SCAN+rVV10 puts Cu's and Ag's filled d levels too high, so such a compound's gap is typically 0.6 to 1.1 eV too narrow, and can close."], "caution": "Some of these results are doubtful; see the notes after them.", "values": {"electronic_permittivity": 6.18, "refractive_index": 2.49, "principal_refractive_indices": [2.384, 2.529, 2.543], "birefringence": 0.16, "reflectance_below_the_gap": 0.182, "electronic_polarisability_Å3_per_formula_unit": 30.0, "electronic_permittivity_tensor": [[6.4, 0, 0], [0, 5.68, 0], [0, 0, 6.47]], "born_charges_e": [{"site": "K", "mean": 1.25, "tensor": [[1.08, 0, 0], [0, 1.48, 0], [0, 0, 1.19]]}, {"site": "Ho", "mean": 3.92, "tensor": [[4.22, 0, 0], [0, 3.46, -0.01], [0, 0.34, 4.07]]}, {"site": "Cu", "mean": 0.54, "tensor": [[0.6, 0, 0], [0, 0.51, 0], [0, 0, 0.51]]}, {"site": "Se1", "mean": -2.79, "tensor": [[-3.65, 0, 0], [0, -3.09, 1.01], [0, 0.84, -1.64]]}, {"site": "Se2", "mean": -2.18, "tensor": [[-1.64, 0, 0], [0, -1.45, 0], [0, 0, -3.43]]}, {"site": "Se3", "mean": -2.33, "tensor": [[-2.42, 0, 0], [0, -2.18, 0.43], [0, 0.5, -2.38]]}]}, "structure": {"cell": {"a": 4.06, "b": 13.796, "c": 14.148}, "sites": [["K", "4c", 0, 0.1125, 0.25], ["Ho", "8f", 0, 0.3655, 0.0647], ["Cu", "4c", 0, 0.8399, 0.25], ["Se", "4a", 0, 0, 0], ["Se", "4c", 0, 0.4369, 0.25], ["Se", "8f", 0, 0.2664, 0.6122]], "relaxed_in": "r²SCAN+rVV10", "starting_structure": "a measured one from the Crystallography Open Database"}, "ground_state": {"method": "r²SCAN+rVV10", "program": "our DFT code", "energy_above_hull_meV_per_atom": 0, "magnetic_order_without_4f_moments": "none"}, "notes_on_the_results": {"notes": ["The field's k-mesh was a little too coarse. So HSE06's response is corrected by two thirds of the change that r²SCAN shows from that mesh to a converged one, since HSE06's electronic permittivity changed by about that share in our tests. Uncorrected, the mean electronic permittivity is 6.06.", "Where the gap without exact exchange is narrow or closed, as it is here, HSE06's electronic permittivity can be far off."]}, "run_times": {"this_property": ["Our DFT code, HSE06 single point (16 atoms, 24 k-points): 2.3 min on 16 vCPUs (AMD EPYC).", "Our DFT code, HSE06 DFPT permittivity and Born charges with their ground state (16 atoms, 24 k-points): 18 min on 32 vCPUs (Intel Xeon).", "Our DFT code, r²SCAN DFPT permittivity and Born charges with their ground state, 2 runs (16 atoms): 2.8 min (24 k-points) and 11 min (80 k-points, 384-point k-mesh for the field's response in a reduced basis) on 16 vCPUs (AMD EPYC).", "Together these used 14 vCPU-hours."]}}